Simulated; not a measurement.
{"formula": "Lu2GeI2", "space_group": "R-3m", "property": "spin–orbit splittings at the band edges", "method": {"name": "r²SCAN with spin–orbit coupling", "program": "dft", "known_error": "In our tests on 11 semiconductors with no atom heavier than tellurium, r²SCAN's split-off energies were typically 5% under the measured ones (in Carrier and Wei, arXiv:cond-mat/0403409), while its gaps are usually too narrow, and its spin splittings have had only one test against measurement (Sakano et al., arXiv:1205.3005)."}, "notes": ["The bands, and so the gap, were made self-consistent with spin–orbit coupling, with no atom moved.", "The crystal has an inversion, which with time reversal keeps every level twofold, so no band's spins are split.", "Coordinates of k are in the reciprocal axes of the conventional cell.", "The remaining notes are on the crystal's structure and ground state.", "With spin–orbit coupling a gap in r²SCAN+rVV10 is usually too narrow, so it needn't be nearer the real one than the gap without."], "caution": "Some of these results are doubtful; see the notes after them.", "structure": {"cell": {"a": 4.124, "c": 31.185}, "sites": [["Lu", "6c", 0, 0, 0.3812], ["Ge", "3a", 0, 0, 0], ["I", "6c", 0, 0, 0.2223]], "relaxed_in": "r²SCAN+rVV10", "starting_structure": "a calculated one, made by putting other elements into a structure from the Materials Project or the Crystallography Open Database and relaxing it with the learned potential PET-OMat"}, "values": {"r²SCAN_gap_without_the_coupling_eV": 0.36, "r²SCAN_gap_with_the_coupling_eV": 0.25, "valence_top_at": "Γ", "conduction_bottom_at": "zone-boundary point k = (0.5, 0, 0.5)", "valence_spin_splitting_meV": 0, "valence_spin_splitting_coefficient_α_eV_Å": 0, "conduction_spin_splitting_meV": 0, "conduction_spin_splitting_coefficient_α_eV_Å": 0}, "ground_state": {"method": "r²SCAN+rVV10", "program": "dft", "energy_above_hull_meV_per_atom": 0, "magnetic_order": "none"}, "notes_on_the_results": {"notes": ["In so narrow a gap the coupling may have inverted the bands, which this calculation doesn't check.", "Without the coupling, neither edge is a threefold level that lies clear of the other bands, so no split-off energy is given.", "The remaining notes are on the crystal's structure and ground state.", "In r²SCAN+rVV10, a gap as narrow as this crystal's is often half the real one, or less."]}, "run_times": {"this_property": ["r²SCAN single point, 2 runs (5 atoms): 5 s (100 k-points) and 8 s (338 k-points) on 4 vCPUs (AMD EPYC).", "r²SCAN single point with band energies, 2 runs (5 atoms, 169 k-points): 7 s (bands at 8 k-points) and 10 s (bands at 89 k-points) on 4 vCPUs (AMD EPYC).", "r²SCAN+SOC single point with band energies (5 atoms, 98 k-points, with a search for the band edges over many further k-points): 5 s on 16 vCPUs (AMD EPYC).", "Together these used 3.3 vCPU-minutes."]}}